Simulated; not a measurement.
{"formula": "Ca3SiO5", "space_group": "R3m", "property": "point defect", "of": {"defect": "N on O's site", "site": ["O", "9b", 0.125, 0.875, 0.4599]}, "method": {"name": "r²SCAN supercell at one k-point, searched from several starting structures in PBEsol, relaxed in VASP, given its energies by single points in our DFT code, corrected for its size, and set against HSE06's band edges", "program": "VASP 6.6.1 for the supercells' structures, with our DFT code for their energies, our DFT code for the band edges and the permittivity, and pydefect 0.10.1 for the correction", "known_error": "Twenty-four acceptors' levels were 0.26 eV from measured ones on average, and mostly too deep; formation energies were 0.5 eV off for Schottky and Frenkel pairs, nearly all in halides, and a like calculation of neutral oxygen vacancies was 0.8 eV off. All those tests but the oxygen vacancies' had VASP's energies for the supercells, and not our DFT code's. The cells weren't relaxed again in our DFT code, which would usually change the energies only slightly. A capture's relaxation and emission peak are more sensitive to that."}, "notes": ["The remaining notes are on the crystal's structure and ground state.", "The gap in r²SCAN is typically 20 to 30% too narrow, by our tests."], "caution": "Some of these results are doubtful; see the notes after them.", "structure": {"cell": {"a": 7.118, "c": 25.142}, "sites": [["Ca", "9b", 0.1505, 0.8495, 0], ["Ca", "9b", 0.1663, 0.8337, 0.7769], ["Ca", "9b", 0.1828, 0.8172, 0.5547], ["Si", "3a", 0, 0, 0.2239], ["Si", "3a", 0, 0, 0.4379], ["Si", "3a", 0, 0, 0.6587], ["O", "3a", 0, 0, 0.059], ["O", "3a", 0, 0, 0.1595], ["O", "3a", 0, 0, 0.3721], ["O", "3a", 0, 0, 0.5928], ["O", "3a", 0, 0, 0.8294], ["O", "3a", 0, 0, 0.945], ["O", "9b", 0.1239, 0.8761, 0.6815], ["O", "9b", 0.125, 0.875, 0.4599], ["O", "9b", 0.208, 0.792, 0.9109]], "relaxed_in": "r²SCAN", "starting_structure": "a calculated one from the Materials Project"}, "values": {"host_band_gap_eV": 4.82, "stable_charges": null, "transition_levels": [{"charges": "+2/+1", "above_valence_band_eV": null, "below_conduction_band_eV": null}, {"charges": "+1/0", "above_valence_band_eV": null, "below_conduction_band_eV": null}, {"charges": "0/-1", "above_valence_band_eV": 1.66, "below_conduction_band_eV": 3.16}], "formation_energy_with_fermi_level_at_valence_band_top_eV": {"+3": null, "+2": null, "+1": null, "0": 2.27, "-1": 3.94}, "formation_energy_with_fermi_level_in_mid_gap_eV": 1.53, "growth_for_these_energies": {"favours_the_defect": "most", "chemical_potentials_from_elements_at_0_K_eV": {"N": -1.03, "O": -4.34}, "in_equilibrium_with": ["the phases into which the crystal would decompose, in its place", "N₂ gas at 1000 K and 1 bar", "solid CaO from the Materials Project", "solid Ca₂Si₅N₈ from the Materials Project"]}, "unpaired_electrons": {"+2": null, "+1": null, "0": 1, "-1": 0}, "capture_of_a_carrier": {"charge_before": 0, "captures": "electron", "zero_phonon_line_eV": 3.16, "relaxation_energy_eV": null, "mean_phonon_energy_meV": null, "huang_rhys_factor": null, "classical_barrier_to_nonradiative_capture_eV": null, "emission_peak_if_radiative_eV": null, "emission_width_at_300_K_eV": null}}, "ground_state": {"method": "r²SCAN", "program": "our DFT code", "energy_above_hull_meV_per_atom": 52, "magnetic_order": "none"}, "notes_on_the_results": {"notes": ["The perfect crystal gains by a distortion that a defect or a carrier set off in another calculation, so it is probably unstable at 0 K, and these numbers are for the undistorted form.", "Charges from +3 to −1 were calculated, in a supercell of 108 atoms whose images lie 11.7 Å apart. There, at one mean-value k-point, away from Γ, VASP relaxed 17 defect structures with PBEsol, and then, with r²SCAN, the best at each charge that the defect held. A relaxation stops, often at its first step in the second functional, once it is predicted to gain under 4 meV more in the first or 8 meV in the second, and that gain is counted. One that runs out of steps may have up to 50 meV left. The size correction (after Kumagai and Oba) uses a static permittivity of 8.9 to 10.8 by axis. Of three sites it is on the one that is lowest at a charge of −1, by 0.92 and 1.28 eV in PBEsol. Its other charges were started only there, and on another site its levels may differ. Of the nine sites that O has, only three were calculated.", "Aligned by the mean electrostatic potential, HSE06's valence-band top lies 0.74 eV below r²SCAN's, and its conduction-band bottom 0.28 eV above r²SCAN's, whose gap is 3.80 eV with the supercell's settings. Unless it is said below, a deep level stays put while those edges move, so its depth changes by that edge's shift.", "The formation energies and levels are from single points in our DFT code with r²SCAN, at the same k-point, on the structures that VASP relaxed: the perfect cell's and the defect's at charges of +3, +2, +1, 0 and −1. The elements' energies are our DFT code's too, as the chemical potentials are. The structures, the spins, the orbitals that decide which states count and the relaxation that follows a capture are VASP's. So are r²SCAN's own gap and band edges above, and the energy by which the perfect crystal traps a carrier, which therefore compares only roughly with the energies here.", "At a charge of −1, it has 1 Si at 1.66 Å and 3 Ca at 2.34 to 2.40 Å, where O had 1 Si at 1.64 Å and 3 Ca at 2.39 to 2.49 Å. At a charge of 0, with one unpaired electron and 74% of the atoms' spin on one N, it has 1 Si at 1.71 Å and 2 Ca at 2.40 Å, where O had 1 Si at 1.64 Å and 3 Ca at 2.39 to 2.49 Å (of which 1 Ca is now 2.82 Å away), and lies 0.3 Å off the site. At a charge of +1, it has 1 O at 1.52 Å, 1 Si at 1.74 Å and 2 Ca at 2.33 to 2.41 Å, where O had 1 Si at 1.64 Å and 3 Ca at 2.39 to 2.49 Å (of which 1 Ca is now 3.35 Å away), and lies 0.8 Å off the site, and one O atom has moved 1.5 Å towards the defect's site. At a charge of +2, with one unpaired electron and 87% of the atoms' spin on one N and one O, it has 1 O at 1.37 Å, 1 Si at 1.78 Å and 1 Ca at 2.31 Å, where O had 1 Si at 1.64 Å and 3 Ca at 2.39 to 2.49 Å (of which 2 Ca are now 3.00 to 3.21 Å away), and lies 0.7 Å off the site, and one O atom has moved 1.7 Å towards the defect's site.", "These energies put the crystal 52 meV per atom above its competing phases of other formulas, so it is taken as level with them, which narrows the chemical potentials' range or fixes them.", "At a charge of 0 the defect can capture an electron from the conduction-band bottom, which frees 3.16 eV. The energy that the atoms then give to phonons is too sensitive to the small forces that were left on the initial structure, so it isn't given, and nor is what follows from it. Any error in HSE06's gap passes into these energies.", "N₂ and O₂ are taken as no richer than at 1000 K and 1 bar, and all else is at 0 K. With the Fermi level less than 0.88 eV below the conduction-band bottom its energy is below zero, so it would form until it had pushed the Fermi level back. No growth is in equilibrium with so unstable a crystal. Its own atoms' chemical potentials are on average 0.05 eV higher than those that are used, and one element's may be several times that, which would shift the formation energies, but not the levels.", "By this method, the last hole at a charge of +2 and +1 is bound hardly more deeply, if at all, than one that traps itself in the perfect crystal, which gains 1.07 eV with its self-interaction avoided. So it may belong or pass to the host, and those charges may not be stable. Only the nearest neighbours are listed, so longer bonds may be left out. HSE06 often makes so wide a gap too narrow, by a few tenths of an eV or, in the widest, by over 2 eV, so levels may lie further from one edge or both than is given, and one just inside the true gap may be missed. The edges' error also passes into the formation energies of charged states, and of those with a shallow or localised carrier.", "With two or more holes, this defect may have a lower structure than the search found, since the atoms around it can then bond or move in more ways than were tried. So the values that this is likeliest to change aren't given, and the others are for the structures that were found.", "The remaining notes are on the crystal's structure and ground state.", "Another structure of this formula, one from the Materials Project in space group P-1, lies 36 meV per atom below the crystal."]}, "run_times": {"this_property": ["Our DFT code, r²SCAN single point, 7 runs: from 12 s (27 atoms, 25 k-points) to 1.7 min (108 atoms, 1 k-point, spin-polarised) on 4 vCPUs, summing to 6.7 min.", "Our DFT code, HSE06 single point (27 atoms, 16 k-points): 40 s on 16 vCPUs (AMD EPYC).", "Our DFT code, r²SCAN single point with band energies (27 atoms, 4×4×4 k-mesh, bands at 4 k-points): 22 s on 4 vCPUs (AMD EPYC).", "Our DFT code, r²SCAN DFPT Γ-point phonons, permittivity and Born charges with their ground state (27 atoms, 25 k-points, further k-points of its own for the field's response): 68 s on 16 vCPUs (AMD EPYC).", "pydefect, finite-size charge corrections, 20 runs: 2 to 3 s each on 4 vCPUs, summing to 46 s.", "Its runs, timed or not, include those on the perfect crystal, and any on an element, but not those behind its hull of competing phases."]}}